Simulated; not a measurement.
{"formula": "SrGa2O4", "space_group": "P2_1/c", "property": "point defect", "of": {"defect": "interstitial H"}, "method": {"name": "r²SCAN supercell at one k-point, searched from several starting structures in PBEsol, corrected for its size, and set against HSE06's band edges", "program": "VASP 6.6.1, with our DFT code for the band edges and the permittivity, and pydefect 0.10.1 for the correction", "known_error": "Hydrogen's levels were 0.07 eV from measured ones on average in eight semiconductors, though in wide gaps it came out deep where a shallow state is also seen; formation energies were 0.5 eV off for Schottky and Frenkel pairs, nearly all in halides, and a like calculation of neutral oxygen vacancies was 0.8 eV off."}, "notes": ["Charges from +1 to −1 were calculated, in a supercell of 112 atoms whose images lie 12.3 Å apart. There, at one mean-value k-point, away from Γ, VASP relaxed eleven defect structures with PBEsol, and then, with r²SCAN, the best at each charge that the defect held. A relaxation stops, often at its first step in the second functional, once it is predicted to gain under 4 meV more in the first or 8 meV in the second, and that gain is counted. One that runs out of steps may have up to 50 meV left. The size correction (after Kumagai and Oba) uses a static permittivity of 8.4 to 11.0 by axis.", "Only its likeliest places were calculated, so a lower one may have been missed. Only the nearest neighbours are listed, so longer bonds may be left out. HSE06 often makes so wide a gap too narrow, by a few tenths of an eV or, in the widest, by over 2 eV, so levels may lie further from one edge or both than is given, and one just inside the true gap may be missed. The edges' error also passes into the formation energies of charged states, and of those with a shallow or localised carrier.", "The remaining notes are on the crystal's structure and ground state.", "The gap in r²SCAN is typically 20 to 30% too narrow, by our tests."], "caution": "Some of these results are doubtful; see the notes after them.", "values": {"host_band_gap_eV": 4.93, "stable_charges": [1, -1], "transition_levels": [{"charges": "+1/-1", "above_valence_band_eV": 4.06, "below_conduction_band_eV": 0.87}], "formation_energy_with_fermi_level_at_valence_band_top_eV": {"+1": -2.26, "-1": 5.87}, "formation_energy_with_fermi_level_in_mid_gap_eV": 0.21, "growth_for_these_energies": {"favours_the_defect": "most", "chemical_potentials_from_elements_at_0_K_eV": {"H": -0.71}, "in_equilibrium_with": ["H₂ gas at 1000 K and 1 bar"]}}, "structure": {"cell": {"a": 8.387, "b": 8.99, "c": 10.687, "beta": 93.98}, "sites": [["Sr", "4e", 0.0041, 0.2119, 0.3692], ["Sr", "4e", 0.4639, 0.7374, 0.151], ["Ga", "4e", 0.1777, 0.0559, 0.1402], ["Ga", "4e", 0.2201, 0.5645, 0.3697], ["Ga", "4e", 0.2945, 0.1078, 0.6206], ["Ga", "4e", 0.3043, 0.5948, 0.8901], ["O", "4e", 0.0212, 0.0114, 0.8203], ["O", "4e", 0.1524, 0.2439, 0.076], ["O", "4e", 0.2173, 0.5647, 0.0419], ["O", "4e", 0.2261, 0.7495, 0.2926], ["O", "4e", 0.2594, 0.5859, 0.5395], ["O", "4e", 0.2829, 0.0792, 0.2983], ["O", "4e", 0.3516, 0.0585, 0.7859], ["O", "4e", 0.4903, 0.161, 0.5669]], "relaxed_in": "r²SCAN", "starting_structure": "a calculated one from the Materials Project"}, "ground_state": {"method": "r²SCAN", "program": "our DFT code", "energy_above_hull_meV_per_atom": 0, "magnetic_order": "none"}, "notes_on_the_results": {"notes": ["Aligned by the mean electrostatic potential, HSE06's valence-band top lies 0.77 eV below r²SCAN's, and its conduction-band bottom 0.33 eV above r²SCAN's, whose gap is 3.83 eV with the supercell's settings. Unless it is said below, a deep level stays put while those edges move, so its depth changes by that edge's shift.", "The level (+1/−1) takes more than one electron at once (negative U), and there the charge 0 lies 0.75 eV higher with its electron self-trapped (and its self-interaction taken out).", "At a charge of +1, it has 1 O at 1.01 Å. At a charge of −1, it has 1 Ga at 1.72 Å.", "These further numbers aren't settled. The distortion that traps the electron costs 1.76 eV, so that its light would peak at 3.06 eV.", "With the Fermi level at the valence-band top, the formation energy is 2.56 eV at a charge of 0. By these runs that charge is never stable.", "H₂ is taken as no richer than at 1000 K and 1 bar, and all else is at 0 K. Steam and hydrogen's other gaseous compounds are counted only as solids at 0 K, so in a crystal that hydrogen reduces easily the true formation energy is higher. With the Fermi level less than 2.26 eV above the valence-band top its energy is below zero, so it would form until it had pushed the Fermi level back."]}, "run_times": {"this_property": ["Our DFT code, r²SCAN single point (56 atoms, 12 k-points): 14 s on 16 vCPUs (AMD EPYC).", "Our DFT code, HSE06 single point (56 atoms, 8 k-points): 3.0 min on 32 vCPUs (AMD EPYC).", "Our DFT code, r²SCAN single point with band energies (56 atoms, 30 k-points, bands at 4 k-points): 21 s on 16 vCPUs (AMD EPYC).", "Our DFT code, r²SCAN DFPT Γ-point phonons, permittivity and Born charges with their ground state (56 atoms, 12 k-points, further k-points of its own for the field's response): 7.0 min on 16 vCPUs (AMD EPYC).", "pydefect, finite-size charge corrections, 14 runs: 2 to 3 s each on 4 vCPUs (AMD EPYC), summing to 37 s.", "Its runs, timed or not, include those on the perfect crystal, and any on an element, but not those behind its hull of competing phases."]}}